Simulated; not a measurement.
{"step": "cyclo[CCH2CHCHCCH2CHCH]* + O* → cyclo[CCH2CHCHCCHCHCH]* + OH*", "face": "Rh(100)", "about": "Part of a network of reactions for the thermal atomic layer deposition of Rh on itself. The slab was cut from the crystal at rev-vdW-DF2's lattice (a = 3.811 Å), and is 7.6 Å thick, with its lowest 60% of atoms held. In rev-vdW-DF2 its surface energy is 14% above that of the lowest face that was tried, (111). In rev-vdW-DF2's tests of this slab with Cl, CO and an adatom, a finer k-mesh than the energies' moved an energy of adsorption by up to 0.01 eV (0.6%), a wider cell (where the site was the same) by 0.007 eV (0.4%), and more held layers by 0.02 eV (1.1%), where the percentages are of those energies' mean size.", "method": "Plane-wave PAW DFT in our DFT code. rev-vdW-DF2 made the structures and vibrations, from starts that learned potentials proposed, and r²SCAN+rVV10, optB88-vdW and RPBE are single points on those structures. optB88-vdW is close kin to rev-vdW-DF2, so their agreement shows little, and RPBE has no dispersion, so it binds large fragments too weakly. A star marks what is adsorbed. Each fragment is alone in its cell on a clean face, where a film that grows is crowded and rough. Energies are electronic, with no zero-point energy unless they say so. The slab is Rh80, with its lowest 48 atoms held, in a cell of 1.16 nm² by 25 Å, with a dipole correction. Its k-mesh is 2×2 shifted for structures and 3×3 for energies, which are extrapolated from a Gaussian smearing of 0.2 eV. Each energy had a search for lower electronic states. rev-vdW-DF2's also tested for a magnet, and the other methods have spin only where it found one. Wavenumbers are with the slab held still, so by the reduced mass the stretch of a bond to one of its atoms is too low, by up to about half where that atom is much the lighter. Reactants and products are each at their lowest found, and apart, from runs that aren't among those timed here. Atoms count as bonded within 1.22 times the sum of their covalent radii plus 0.1 Å, and hollows of different stacking aren't told apart.", "search": "The learned potential PET-MAD began 18 scans and 40 guesses with the bonds half made, and refined the lowest, which it also tried at 24 other places. Another learned potential climbed from 32 copies of the lowest tops. DFT tried 2 of the lowest paths, and a lower one may exist. Moves between sites and conformers are taken to be faster than the step. One calculator jumped between all these structures, which is the likely cause of any warning on its trajectory's energy.", "known_errors": ["Against 15 barriers of small molecules on Ru, Rh, Ir and NiAl, derived from measurements (three are those of functionals that match molecular beams, one of them RPBE), the mean absolute error was 0.41 eV (46% of the mean size) in rev-vdW-DF2, 0.50 (55%) in r²SCAN+rVV10, 0.35 (39%) in optB88-vdW and 0.16 (18%) in RPBE. On average rev-vdW-DF2 put the 7 from the gas 0.56 eV (77%) too low, the 5 splittings on the surface 0.29 eV (31%) too low and the 3 recombinations 0.28 eV (22%) too high. In rev-vdW-DF2, 29 differences between them of over 0.2 eV (0.87 on average) were 58% off, and 86% had the right sign. So rev-vdW-DF2 missed our pass mark (0.2 eV and 25%, with differences under 50% off and 85% right in sign). RPBE met it. Trends between faces are barely tested. No measured case had a halogen, a precursor or a large ligand, or was on Mo or a silicide.", "A random 162 steps were searched again on PET-MAD alone, about three times as hard and from another seed. In rev-vdW-DF2 its top was over 0.1 eV lower (about 14% of a typical barrier) in 24, and that much higher in 11. Only 10 of the lower ones were converged saddles that lead to the products, and those were at most 0.5 eV lower.", "As a test of the program alone, VASP made r²SCAN+rVV10 single points on the same structures for 1099 steps of smaller fragments without spin. Its barriers differed from our DFT code's by a mean 0.004 eV (0.6% of their mean size), and by at most 0.03."], "outcome": "The top is a saddle that was converged on DFT's forces, with a negative curvature along its mode. DFT relaxations from its two sides gave the structures before and after it. Those could stop at 0.05 eV/Å, so either may be a shelf and no true minimum.", "top_above_the_reactants_eV": {"rev-vdW-DF2": 1.04, "r²SCAN+rVV10": 1.14, "optB88-vdW": 1.07, "RPBE": 1.07, "range": "0.10 eV, 9% of their mean size (0.10 eV without RPBE)"}, "reaction_energy_eV": {"rev-vdW-DF2": -0.14, "r²SCAN+rVV10": -0.15, "optB88-vdW": -0.11, "RPBE": -0.2, "range": "0.09 eV, 60% of their mean size (0.04 eV without RPBE)", "signs": "agree"}, "rates": {"about": "By transition-state theory, at kT/h over the highest in free energy of the top and the two sides, with no tunnelling, diffusion or count of equivalent paths. Where two fragments meet, a constant is per site, and is to be multiplied by both coverages. The adsorbate's atoms vibrate harmonically on a rigid slab, with imaginary modes and those under 50 cm⁻¹ raised to that, which understates the entropy of what is loosely bound.", "°C": [200, 300, 400], "forward": {"rev-vdW-DF2_zero_point_change_to_the_top_eV": -0.14, "rev-vdW-DF2_prefactor_over_the_top_at_300_°C_per_s": "4.4e+12", "log10_rate_constant_per_s": {"rev-vdW-DF2": [3.0, 4.7, 5.9], "r²SCAN+rVV10": [2.0, 3.9, 5.2], "optB88-vdW": [2.7, 4.4, 5.7], "RPBE": [2.6, 4.4, 5.7], "range": [1.0, 0.8, 0.7], "range_without_RPBE": [1.0, 0.8, 0.7]}}, "backward": {"rev-vdW-DF2_zero_point_change_to_the_top_eV": -0.15, "rev-vdW-DF2_prefactor_over_the_top_at_300_°C_per_s": "4.0e+12", "log10_rate_constant_per_s": {"rev-vdW-DF2": [1.6, 3.5, 4.9], "r²SCAN+rVV10": [0.4, 2.6, 4.1], "optB88-vdW": [1.6, 3.5, 4.9], "RPBE": [0.6, 2.7, 4.2], "range": [1.2, 0.9, 0.8], "range_without_RPBE": [1.2, 0.9, 0.8]}}}, "in_rev-vdW-DF2": {"apart": {"cyclo[CCH2CHCHCCH2CHCH]*": "C to 2 Rh (×2); C to 1 Rh (×4)", "O*": "O to 4 Rh", "cyclo[CCH2CHCHCCHCHCH]*": "C to 2 Rh (×2); C to 1 Rh (×5)", "OH*": "O to 2 Rh"}, "along_the_path": {"before": {"eV_against_the_top_on_the_structures_mesh": -1.08, "parting_C6–H8_Å": 1.1, "forming_H8–O17_Å": 2.46, "bonded": "C to 2 Rh (×2); C to 1 Rh (×4); O to 4 Rh"}, "top": {"eV_against_the_top_on_the_structures_mesh": 0.0, "parting_C6–H8_Å": 1.42, "forming_H8–O17_Å": 1.2, "bonded": "C to 2 Rh (×2); C to 1 Rh (×4); O to 2 Rh"}, "after": {"eV_against_the_top_on_the_structures_mesh": -1.18, "parting_C6–H8_Å": 4.6, "forming_H8–O17_Å": 0.98, "bonded": "C to 2 Rh (×2); C to 1 Rh (×5); O to 2 Rh"}}, "at_the_top": {"bonds_to_the_slab_Å": {"C1–Rh(s)": [2.0, 2.05], "C2–Rh(s)": [2.22], "C4–Rh(s)": [2.23], "C9–Rh(s)": [2.06, 2.08], "C10–Rh(s)": [2.25], "C12–Rh(s)": [2.17], "O17–Rh(s)": [2.01, 2.1]}, "own_bonds_Å": {"C1–C2": 1.48, "C2–C4": 1.45, "C4–C6": 1.49, "C6–C9": 1.46, "C9–C10": 1.48, "C10–C12": 1.43, "C1–C14": 1.53, "C12–C14": 1.53, "H8–O17": 1.2}, "bader_charge_e": -1.01, "bader_charges_e": {"C1": -0.18, "C2": -0.11, "C4": -0.06, "C6": -0.12, "C9": -0.18, "C10": -0.1, "C12": -0.07, "C14": 0.04, "O17": -0.87}, "work_function_eV": {"clean": 5.37, "with_it": 4.46}, "d_band_centre_of_the_bonded_atoms_when_clean_eV": -1.69, "largest_move_of_a_slab_atom_Å": 0.22, "wavenumbers_cm-1": "1352i 141 154 182 220 263 291 304 319 356 380 402 438 462 494 505 551 594 668 678 726 742 816 839 867 895 897 920 950 1000 1038 1086 1099 1110 1149 1184 1224 1241 1270 1294 1316 1341 1366 1384 2852 2861 2910 2926 2932 3028 3035", "structure_Å": "C1 0.00 0.00 1.52; C2 -0.33 -1.40 1.88; H3 0.48 -2.06 2.24; C4 -1.67 -1.72 2.32; H5 -1.80 -2.61 2.94; C6 -2.63 -0.60 2.55; H7 -2.75 -0.35 3.62; H8 -3.91 -1.10 2.19; C9 -2.62 0.50 1.60; C10 -2.35 1.91 1.95; H11 -3.17 2.55 2.33; C12 -1.00 2.27 2.26; H13 -0.83 3.18 2.84; C14 0.00 1.14 2.54; H15 1.01 1.57 2.60; H16 -0.22 0.74 3.56; O17 -4.78 -1.23 1.39; Rh(s) -1.35 0.24 0.00; Rh(s) 1.32 0.21 0.04; Rh(s) -1.39 -2.43 0.22; Rh(s) -4.04 0.26 0.11; Rh(s) -1.32 2.89 0.21; Rh(s) -4.08 -2.53 0.02"}}, "run_times": ["a search for a fragment's poses with the learned potential PET-MAD (96 atoms): 851 s on 16 vCPUs (Intel Xeon).", "a search for a step's saddles with the learned potential PET-MAD (97 atoms): 2,739 s on 16 vCPUs (Intel Xeon).", "rev-vdW-DF2 search for a saddle and its ends in our DFT code, with the learned potential PET-MAD choosing the steps (97 atoms): 1,698 s on 16 vCPUs (Intel Xeon).", "rev-vdW-DF2 relaxation of a slab in our DFT code (80 atoms): 67 s on 16 vCPUs (Intel Xeon).", "rev-vdW-DF2 single point on a slab in our DFT code, with a search for lower electronic states, 3 runs (80 to 97 atoms): 36 to 509 s each on 16 vCPUs (AMD EPYC).", "r²SCAN+rVV10 single point on a slab in our DFT code, with a search for lower electronic states, 2 runs (80 to 97 atoms): 157 to 449 s each on 16 vCPUs (AMD EPYC, Intel Xeon).", "optB88-vdW single point on a slab in our DFT code, with a search for lower electronic states, 2 runs (80 to 97 atoms): 72 to 129 s each on 16 vCPUs (AMD EPYC, Intel Xeon).", "RPBE single point on a slab in our DFT code, with a search for lower electronic states, 2 runs (80 to 97 atoms): 49 to 153 s each on 16 vCPUs (AMD EPYC, Intel Xeon).", "searches for saddles and their ends with a learned potential, and not DFT (97 atoms): 7 s on one shared H100.", "rev-vdW-DF2 force constants of an adsorbate by finite differences in our DFT code, 3 runs (97 atoms): 612 to 1,664 s each on 16 vCPUs (AMD EPYC, Intel Xeon)."]}